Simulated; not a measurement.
{"formula": "Na8SnSb4", "space_group": "Fd-3m", "property": "Bader charges", "method": {"name": "r²SCAN+rVV10, with Bader's analysis of the density", "program": "our DFT code", "known_error": "In our tests on over 100 crystals, our DFT code's and VASP's mean charges of an element differed by 0.01 e in the median, and by about 0.3 e at most, in perchlorates, where our DFT code's match a calculation with all the electrons."}, "notes": ["A Bader charge is not an oxidation state: in a salt it's usually smaller, and in an alloy it also counts how the atoms share the space.", "Our own script averages the atoms' charges, and gives any maximum of the density on a bond between two like atoms of a non-metal or metalloid to those atoms.", "The values leave out spin–orbit coupling.", "The remaining notes are on the crystal's structure and ground state.", "With spin–orbit coupling a gap in r²SCAN+rVV10 is usually too narrow, so it needn't be nearer the real one than the gap without."], "caution": "The crystal's structure or ground state is in some doubt; see the notes after the results.", "values": {"mean_charges_e": {"Na": 0.81, "Sn": 0.13, "Sb": -1.65}, "mean_basin_volumes_Å3": {"Na": 11.6, "Sn": 27.3, "Sb": 66.2}}, "structure": {"origin_choice": 2, "cell": {"a": 14.717}, "sites": [["Na", "16c", 0, 0, 0], ["Na", "48f", 0.3963, 0.125, 0.125], ["Sn", "8a", 0.125, 0.125, 0.125], ["Sb", "32e", 0.2366, 0.2366, 0.2366]], "relaxed_in": "r²SCAN+rVV10", "starting_structure": "a measured one from the Crystallography Open Database"}, "ground_state": {"method": "r²SCAN+rVV10", "program": "our DFT code", "energy_above_hull_meV_per_atom": 0, "magnetic_order": "none"}, "notes_on_the_results": {"notes": ["The basins leave out 3% of the cell, where the density is under 0.001 electrons per bohr³.", "The remaining notes are on the crystal's structure and ground state.", "The ground state's band edges weren't searched for again with spin–orbit coupling, so its gap with that may be too wide.", "In r²SCAN+rVV10, a gap as narrow as this crystal's is often half the real one, or less."]}, "run_times": {"this_property": ["Our DFT code, r²SCAN+rVV10 single point with Bader charges (26 atoms, 4×4×4 k-mesh): 18 s on 16 vCPUs (AMD EPYC)."]}}